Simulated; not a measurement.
{"formula": "EuO", "space_group": "Fm-3m", "property": "the elastic constants, and the bulk, shear and Young's moduli", "method": {"name": "small strains, starting from the crystal as relaxed in vdW-DF3-opt2", "program": "VASP 6.6.1", "run_in": "vdW-DF3-opt2", "as_run": ["VASP strained the relaxed crystal, in vdW-DF3-opt2."], "in_general": "The cell is strained slightly along each independent direction, its atoms are relaxed, and the elastic constants are read from the stresses, in the ground state's own method and magnetic order. The moduli are Hill's means for a dense polycrystal at 0 K. They say how a perfect crystal gives at first, and nothing of when it yields or breaks. Our DFT code, VASP or ABINIT gives the forces and stresses, and our own scripts fit the constants to them. Outside our DFT code they also relax the atoms, and they correct VASP's stress for its cutoff.", "caveats": ["The ground state's runs didn't search the filling of the open d or f shell, so a state of lower energy, perhaps with a gap, may have been missed."]}, "notes": ["VASP strained the relaxed crystal, in vdW-DF3-opt2."], "structure": {"cell": {"a": 5.006}, "sites": [["Eu", "4a", 0, 0, 0], ["O", "4b", 0.5, 0.5, 0.5]], "relaxed_in": "vdW-DF3-opt2", "starting_structure": "a measured one from the Crystallography Open Database"}, "values": {"bulk_modulus_in_GPa": 109, "shear_modulus_in_GPa": 69, "Young's_modulus_in_GPa": 170}, "notes_on_the_results": {"notes": ["Elastic constants in GPa (atoms relaxed under strains of about 2%): C₁₁ = 232, C₁₂ = 48.0, C₄₄ = 56.3.", "A polycrystal, by Hill's mean: bulk modulus 109 GPa, shear modulus 68.7 GPa, Young's modulus 170 GPa, Poisson's ratio 0.24."]}, "run_times": {"this_calculation": ["The learned potential PET-OMat, finite-difference Hessian to precondition DFT's relaxation, 3 runs (2 atoms): 1 s each on 4 vCPUs (AMD EPYC), summing to 3 s.", "VASP, vdW-DF3-opt2 relaxation in a fixed cell for the elastic constants, 3 runs (2 atoms, 23×23×23 k-mesh, spin-polarised, 1 step): 86 s to 11 min each on 16 vCPUs (AMD EPYC), summing to 22 min.", "Together these used 6.0 vCPU-hours."]}}